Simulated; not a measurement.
{"material": "monolayer TiS₃ on Ag(100)", "family": "contacts to monolayer semiconductors", "design": {"channel": "TiS3", "contact": "Ag", "face": "(100)"}, "system": "monolayer TiS₃ on Ag(100)", "channel": "TiS₃", "contact": "Ag", "contact_structure": "fcc", "contact_face": "(100)", "method": "One unstrained sheet on a slab of the contact, relaxed in r²SCAN+rVV10 by our DFT code, with 0.1 eV of Gaussian smearing, from a structure that the learned potential PET-MAD had chosen and relaxed. The free sheet's HSE06 band edges, with spin–orbit shifts from r²SCAN in VASP, are placed by the electrostatic potential at the sheet's innermost atoms. The values are the cells' weighted mean.", "check_against_measurements": {"summary": "Against published spectra of 18 monolayers on clean conductors (such as those of Bruix et al.), hole barriers were 0.20 eV off (root mean square, and 0.64 at worst), and the change from one channel to another 0.13 eV off, while three monolayer transistors' electron barriers (Xing et al. and Liu et al.) were 0.16 to 0.63 eV under the calculated ones. The change from one contact to another is much less sure: in those spectra it was 0.23 eV off, no better than predicting no change (0.20), and in devices, mostly of thicker flakes that were calculated as one sheet, it was 0.34 eV off against 0.42, a gain that rests on one laboratory's series, with only 5 of 14 large calculated changes measured at half their size or more. One more measured contact gave no result, as its relaxation didn't settle. A later comparison, with one spectrum each of MoSSe, WSSe, PtTe₂, phosphorene, arsenene and PbI₂ (such as that of Sakano et al.), was worse: their hole barriers were 0.38 eV off (0.73 for phosphorene), and a change of channel 0.41 eV, against 0.73 for predicting none. Beyond those, only the dichalcogenides of Mo and W, PtSe₂, InSe and GaSe were compared. The other properties, the metallic compounds and most of the other contacts weren't.", "properties": {"electron barrier": {"bar": "missed, with an error of 0.23 eV in a change of contact in spectra, against 0.20 for predicting no change, though it met the bar in devices and, over all the spectra, for a change of channel", "least_change_taken_as_resolved": "0.45 eV"}, "hole barrier": {"bar": "missed, with an error of 0.23 eV in a change of contact in spectra, against 0.20 for predicting no change, though it met the bar in devices and, over all the spectra, for a change of channel", "least_change_taken_as_resolved": "0.45 eV"}}, "failed": {"a barrier's change between two contacts, against spectra": "an error in a change of 0.23 eV, against a bar of 0.40 and 0.20 for predicting no change, though it beat that against devices"}}, "limits": "This is an ideal, clean and static contact to an undoped sheet, unlike a metal that is evaporated straight onto one. The free sheet's edges are moved rigidly, which leaves out the contact's screening of the gap and the mixing of their states. Barriers read from transistors can be far lower. Only pure Fe, Co and Ni have spin, and no charge density wave is looked for, though a contact's free top layer can relax into one. The sheet can shift one thin slab's work function by up to about 0.3 eV.", "definitions": "The electron barrier is the sheet's conduction edge less the Fermi level, and the hole barrier the Fermi level less its valence edge. The spacing is between the two facing planes of atoms. The work of separation parts the two without letting either relax.", "free_sheet": {"structure": "ZrSe₃ type", "lattice_A": [3.401, 5.006], "ionisation_energy_eV": 5.817, "electron_affinity_eV": 4.702}, "values": {"electron_barrier_eV": 0.16, "hole_barrier_eV": 0.955, "work_function_of_slab_underside_eV": 4.294, "vacuum_level_change_on_adding_sheet_eV": 0.631, "rigid_work_of_separation_J_per_m2": 0.785, "spacing_between_outer_planes_A": 2.591}, "cells": [{"contact_thickness": "5 planes", "contact_strains": [0.0426, -0.0173], "area_A2": 102.15, "weight": 0.5, "values": {"electron_barrier_eV": 0.158, "hole_barrier_eV": 0.957, "work_function_of_slab_underside_eV": 4.301, "vacuum_level_change_on_adding_sheet_eV": 0.619, "rigid_work_of_separation_J_per_m2": 0.782, "spacing_between_outer_planes_A": 2.598}, "largest_force_eV_per_A": 0.022, "structure_from_learned_potential": {"cell_A": [[6.802, 5.006, 0.0], [-6.802, 10.012, 0.0], [0.0, 0.0, 30.377]], "symbols": ["Ti", "Ti", "S", "S", "S", "S", "S", "S", "Ti", "Ti", "S", "S", "S", "S", "S", "S", "Ti", "Ti", "S", "S", "S", "S", "S", "S", "Ti", "Ti", "S", "S", "S", "S", "S", "S", "Ti", "Ti", "S", "S", "S", "S", "S", "S", "Ti", "Ti", "S", "S", "S", "S", "S", "S", "Ag", "Ag", "Ag", "Ag", "Ag", "Ag", "Ag", "Ag", "Ag", "Ag", "Ag", "Ag", "Ag", "Ag", "Ag", "Ag", "Ag", "Ag", "Ag", "Ag", "Ag", "Ag", "Ag", "Ag", "Ag", "Ag", "Ag", "Ag", "Ag", "Ag", "Ag", "Ag", "Ag", "Ag", "Ag", "Ag", "Ag", "Ag", "Ag", "Ag", "Ag", "Ag", "Ag", "Ag", "Ag", "Ag", "Ag", "Ag", "Ag", "Ag", "Ag", "Ag", "Ag", "Ag", "Ag", "Ag", "Ag", "Ag", "Ag", "Ag"], "positions_A": [[-1.423, 11.465, 21.866], [0.298, 13.97, 19.195], [-1.372, 12.921, 17.656], [0.268, 12.488, 23.36], [-1.433, 14.972, 17.583], [0.286, 15.448, 23.323], [-1.416, 13.969, 20.922], [0.287, 11.467, 20.102], [-1.41, 16.469, 21.839], [0.274, 18.974, 19.194], [-1.44, 17.99, 17.607], [0.284, 17.485, 23.325], [-1.45, 20.038, 17.731], [0.304, 20.445, 23.359], [-1.409, 18.97, 20.95], [0.288, 16.471, 20.041], [1.996, 6.455, 21.866], [3.676, 8.963, 19.222], [1.956, 7.961, 17.671], [3.7, 7.465, 23.342], [1.983, 10.014, 17.747], [3.69, 10.441, 23.376], [1.989, 8.957, 20.976], [3.688, 6.457, 20.061], [1.983, 11.464, 21.893], [3.697, 13.969, 19.222], [2.017, 12.903, 17.728], [3.684, 12.479, 23.377], [2.008, 14.952, 17.61], [3.672, 15.456, 23.34], [1.983, 13.969, 20.951], [3.688, 11.465, 20.122], [1.983, 16.47, 21.84], [3.688, 18.976, 19.177], [2.003, 17.97, 17.58], [3.67, 17.494, 23.335], [1.94, 20.02, 17.659], [3.704, 20.446, 23.333], [1.991, 18.97, 20.922], [3.689, 16.473, 20.062], [5.393, 11.462, 21.892], [7.087, 13.968, 19.236], [5.386, 12.917, 17.743], [7.101, 12.471, 23.367], [5.413, 14.971, 17.675], [7.074, 15.456, 23.367], [5.386, 13.968, 20.977], [7.089, 11.463, 20.101], [0.004, 0.023, 15.08], [3.403, 2.501, 15.095], [0.564, 2.9, 15.082], [-2.27, 3.312, 15.061], [3.968, 5.428, 15.094], [1.137, 5.833, 15.11], [-1.697, 6.254, 15.137], [-4.537, 6.675, 15.136], [1.701, 8.743, 15.064], [-1.131, 9.192, 15.062], [-3.962, 9.621, 15.06], [-0.568, 12.104, 15.109], [-5.668, 8.343, 13.1], [-2.267, 10.846, 13.1], [1.7, 1.252, 13.1], [-1.134, 1.669, 13.1], [5.102, 3.754, 13.1], [2.267, 4.172, 13.1], [-0.567, 4.589, 13.1], [-3.401, 5.006, 13.1], [2.834, 7.092, 13.1], [0.0, 7.509, 13.1], [-2.834, 7.926, 13.1], [0.567, 10.429, 13.1], [-4.535, 6.675, 11.044], [-1.134, 9.178, 11.044], [-3.968, 9.595, 11.044], [0.0, 0.0, 11.044], [-0.567, 12.098, 11.044], [3.401, 2.503, 11.044], [0.567, 2.92, 11.044], [-2.267, 3.337, 11.044], [3.968, 5.423, 11.044], [1.134, 5.84, 11.044], [-1.7, 6.258, 11.044], [1.7, 8.76, 11.044], [-3.401, 5.006, 8.993], [0.0, 7.509, 8.993], [-2.834, 7.926, 8.993], [-5.668, 8.343, 8.993], [0.567, 10.429, 8.993], [-2.267, 10.846, 8.993], [1.7, 1.252, 8.993], [-1.134, 1.669, 8.993], [5.102, 3.754, 8.993], [2.267, 4.172, 8.993], [-0.567, 4.589, 8.993], [2.834, 7.092, 8.993], [-2.267, 3.337, 7.0], [1.134, 5.84, 7.0], [-1.7, 6.258, 7.0], [-4.535, 6.675, 7.0], [1.7, 8.76, 7.0], [-1.134, 9.178, 7.0], [-3.968, 9.595, 7.0], [0.0, 0.0, 7.0], [-0.567, 12.098, 7.0], [3.401, 2.503, 7.0], [0.567, 2.92, 7.0], [3.968, 5.423, 7.0]]}, "structure_after_dft": {"cell_A": [[6.802, 5.006, 0.0], [-6.802, 10.012, 0.0], [0.0, 0.0, 30.377]], "symbols": ["Ti", "Ti", "S", "S", "S", "S", "S", "S", "Ti", "Ti", "S", "S", "S", "S", "S", "S", "Ti", "Ti", "S", "S", "S", "S", "S", "S", "Ti", "Ti", "S", "S", "S", "S", "S", "S", "Ti", "Ti", "S", "S", "S", "S", "S", "S", "Ti", "Ti", "S", "S", "S", "S", "S", "S", "Ag", "Ag", "Ag", "Ag", "Ag", "Ag", "Ag", "Ag", "Ag", "Ag", "Ag", "Ag", "Ag", "Ag", "Ag", "Ag", "Ag", "Ag", "Ag", "Ag", "Ag", "Ag", "Ag", "Ag", "Ag", "Ag", "Ag", "Ag", "Ag", "Ag", "Ag", "Ag", "Ag", "Ag", "Ag", "Ag", "Ag", "Ag", "Ag", "Ag", "Ag", "Ag", "Ag", "Ag", "Ag", "Ag", "Ag", "Ag", "Ag", "Ag", "Ag", "Ag", "Ag", "Ag", "Ag", "Ag", "Ag", "Ag", "Ag", "Ag"], "positions_A": [[-1.419, 11.471, 21.848], [0.296, 13.972, 19.187], [-1.37, 12.928, 17.644], [0.276, 12.492, 23.354], [-1.428, 14.986, 17.586], [0.287, 15.454, 23.32], [-1.417, 13.972, 20.926], [0.288, 11.468, 20.083], [-1.41, 16.47, 21.826], [0.279, 18.973, 19.188], [-1.435, 17.969, 17.624], [0.288, 17.49, 23.321], [-1.439, 20.027, 17.702], [0.3, 20.452, 23.354], [-1.406, 18.972, 20.952], [0.288, 16.473, 20.034], [1.994, 6.456, 21.848], [3.681, 8.964, 19.215], [1.968, 7.948, 17.681], [3.702, 7.471, 23.335], [1.986, 10.011, 17.73], [3.688, 10.447, 23.366], [1.992, 8.96, 20.977], [3.687, 6.458, 20.051], [1.985, 11.468, 21.87], [3.697, 13.969, 19.215], [2.014, 12.919, 17.7], [3.689, 12.485, 23.367], [2.011, 14.978, 17.625], [3.676, 15.461, 23.334], [1.981, 13.972, 20.952], [3.689, 11.466, 20.098], [1.986, 16.474, 21.825], [3.689, 18.976, 19.173], [2.003, 17.961, 17.585], [3.677, 17.497, 23.331], [1.945, 20.019, 17.644], [3.701, 20.452, 23.331], [1.992, 18.973, 20.926], [3.691, 16.475, 20.05], [5.392, 11.464, 21.87], [7.09, 13.97, 19.231], [5.391, 12.923, 17.729], [7.102, 12.477, 23.358], [5.409, 14.985, 17.68], [7.077, 15.46, 23.357], [5.386, 13.972, 20.977], [7.089, 11.465, 20.083], [-0.001, 0.018, 15.049], [3.398, 2.5, 15.062], [0.568, 2.902, 15.049], [-2.264, 3.311, 15.037], [3.971, 5.426, 15.062], [1.142, 5.836, 15.082], [-1.695, 6.253, 15.103], [-4.539, 6.679, 15.103], [1.704, 8.75, 15.043], [-1.137, 9.189, 15.042], [-3.972, 9.621, 15.037], [-0.575, 12.101, 15.081], [-5.668, 8.343, 13.081], [-2.267, 10.846, 13.081], [1.7, 1.252, 13.081], [-1.134, 1.669, 13.081], [5.102, 3.754, 13.081], [2.267, 4.172, 13.081], [-0.567, 4.589, 13.081], [-3.401, 5.006, 13.081], [2.834, 7.092, 13.081], [0.0, 7.509, 13.081], [-2.834, 7.926, 13.081], [0.567, 10.429, 13.081], [-4.535, 6.675, 11.048], [-1.134, 9.178, 11.048], [-3.968, 9.595, 11.048], [0.0, 0.0, 11.048], [-0.567, 12.098, 11.048], [3.401, 2.503, 11.048], [0.567, 2.92, 11.048], [-2.267, 3.337, 11.048], [3.968, 5.423, 11.048], [1.134, 5.84, 11.048], [-1.7, 6.258, 11.048], [1.7, 8.76, 11.048], [-3.401, 5.006, 9.024], [0.0, 7.509, 9.024], [-2.834, 7.926, 9.024], [-5.668, 8.343, 9.024], [0.567, 10.429, 9.024], [-2.267, 10.846, 9.024], [1.7, 1.252, 9.024], [-1.134, 1.669, 9.024], [5.102, 3.754, 9.024], [2.267, 4.172, 9.024], [-0.567, 4.589, 9.024], [2.834, 7.092, 9.024], [-2.267, 3.337, 7.049], [1.134, 5.84, 7.049], [-1.7, 6.258, 7.049], [-4.535, 6.675, 7.049], [1.7, 8.76, 7.049], [-1.134, 9.178, 7.049], [-3.968, 9.595, 7.049], [0.0, 0.0, 7.049], [-0.567, 12.098, 7.049], [3.401, 2.503, 7.049], [0.567, 2.92, 7.049], [3.968, 5.423, 7.049]]}}, {"contact_thickness": "6 planes", "contact_strains": [0.0426, -0.0173], "area_A2": 102.15, "weight": 0.5, "values": {"electron_barrier_eV": 0.162, "hole_barrier_eV": 0.953, "work_function_of_slab_underside_eV": 4.286, "vacuum_level_change_on_adding_sheet_eV": 0.642, "rigid_work_of_separation_J_per_m2": 0.789, "spacing_between_outer_planes_A": 2.584}, "largest_force_eV_per_A": 0.028, "structure_from_learned_potential": {"cell_A": [[6.802, 5.006, 0.0], [-6.802, 10.012, 0.0], [0.0, 0.0, 32.427]], "symbols": ["Ti", "Ti", "S", "S", "S", "S", "S", "S", "Ti", "Ti", "S", "S", "S", "S", "S", "S", "Ti", "Ti", "S", "S", "S", "S", "S", "S", "Ti", "Ti", "S", "S", "S", "S", "S", "S", "Ti", "Ti", "S", "S", "S", "S", "S", "S", "Ti", "Ti", "S", "S", "S", "S", "S", "S", "Ag", "Ag", "Ag", "Ag", "Ag", "Ag", "Ag", "Ag", "Ag", "Ag", "Ag", "Ag", "Ag", "Ag", "Ag", "Ag", "Ag", "Ag", "Ag", "Ag", "Ag", "Ag", "Ag", "Ag", "Ag", "Ag", "Ag", "Ag", "Ag", "Ag", "Ag", "Ag", "Ag", "Ag", "Ag", "Ag", "Ag", "Ag", "Ag", "Ag", "Ag", "Ag", "Ag", "Ag", "Ag", "Ag", "Ag", "Ag", "Ag", "Ag", "Ag", "Ag", "Ag", "Ag", "Ag", "Ag", "Ag", "Ag", "Ag", "Ag", "Ag", "Ag", "Ag", "Ag", "Ag", "Ag", "Ag", "Ag", "Ag", "Ag", "Ag", "Ag"], "positions_A": [[-3.134, 5.205, 23.887], [-1.429, 7.711, 21.225], [-3.117, 6.708, 19.627], [-1.447, 6.228, 25.383], [-3.176, 8.757, 19.71], [-1.412, 9.18, 25.382], [-3.126, 7.704, 22.97], [-1.427, 5.208, 22.109], [-3.12, 10.207, 23.916], [-1.441, 12.716, 21.272], [-3.162, 11.718, 19.717], [-1.416, 11.217, 25.391], [-3.132, 13.77, 19.803], [-1.428, 14.193, 25.426], [-3.128, 12.71, 23.027], [-1.429, 10.21, 22.11], [0.276, 0.196, 23.943], [1.97, 2.704, 21.286], [0.269, 1.648, 19.799], [1.984, 1.205, 25.418], [0.299, 3.7, 19.719], [1.956, 4.19, 25.416], [0.269, 2.704, 23.027], [1.973, 0.198, 22.152], [0.262, 5.206, 23.915], [1.983, 7.711, 21.242], [0.312, 6.66, 19.705], [1.953, 6.229, 25.41], [0.254, 8.71, 19.631], [1.971, 9.188, 25.371], [0.269, 7.71, 22.97], [1.972, 5.208, 22.151], [0.276, 10.209, 23.888], [1.959, 12.716, 21.243], [0.242, 11.729, 19.659], [1.971, 11.226, 25.373], [0.236, 13.777, 19.779], [1.989, 14.185, 25.409], [0.277, 12.711, 23.0], [1.973, 10.212, 22.089], [3.667, 5.204, 23.943], [5.382, 7.71, 21.271], [3.703, 6.645, 19.775], [5.369, 6.22, 25.427], [3.695, 8.694, 19.659], [5.356, 9.197, 25.389], [3.668, 7.709, 23.0], [5.374, 5.206, 22.173], [0.003, -0.002, 17.185], [3.4, 2.486, 17.111], [0.569, 2.936, 17.11], [-2.262, 3.365, 17.109], [3.966, 5.424, 17.183], [1.133, 5.847, 17.155], [-1.698, 6.255, 17.142], [-4.538, 6.654, 17.128], [1.706, 8.783, 17.128], [-1.133, 9.182, 17.14], [-3.965, 9.588, 17.157], [-0.57, 12.072, 17.109], [-5.668, 8.343, 15.146], [-2.267, 10.846, 15.146], [1.7, 1.252, 15.146], [-1.134, 1.669, 15.146], [5.102, 3.754, 15.146], [2.267, 4.172, 15.146], [-0.567, 4.589, 15.146], [-3.401, 5.006, 15.146], [2.834, 7.092, 15.146], [0.0, 7.509, 15.146], [-2.834, 7.926, 15.146], [0.567, 10.429, 15.146], [-4.535, 6.675, 13.092], [-1.134, 9.178, 13.092], [-3.968, 9.595, 13.092], [0.0, 0.0, 13.092], [-0.567, 12.098, 13.092], [3.401, 2.503, 13.092], [0.567, 2.92, 13.092], [-2.267, 3.337, 13.092], [3.968, 5.423, 13.092], [1.134, 5.84, 13.092], [-1.7, 6.258, 13.092], [1.7, 8.76, 13.092], [-3.401, 5.006, 11.048], [0.0, 7.509, 11.048], [-2.834, 7.926, 11.048], [-5.668, 8.343, 11.048], [0.567, 10.429, 11.048], [-2.267, 10.846, 11.048], [1.7, 1.252, 11.048], [-1.134, 1.669, 11.048], [5.102, 3.754, 11.048], [2.267, 4.172, 11.048], [-0.567, 4.589, 11.048], [2.834, 7.092, 11.048], [-2.267, 3.337, 8.995], [1.134, 5.84, 8.995], [-1.7, 6.258, 8.995], [-4.535, 6.675, 8.995], [1.7, 8.76, 8.995], [-1.134, 9.178, 8.995], [-3.968, 9.595, 8.995], [0.0, 0.0, 8.995], [-0.567, 12.098, 8.995], [3.401, 2.503, 8.995], [0.567, 2.92, 8.995], [3.968, 5.423, 8.995], [-1.134, 1.669, 7.0], [2.267, 4.172, 7.0], [-0.567, 4.589, 7.0], [-3.401, 5.006, 7.0], [2.834, 7.092, 7.0], [0.0, 7.509, 7.0], [-2.834, 7.926, 7.0], [-5.668, 8.343, 7.0], [0.567, 10.429, 7.0], [-2.267, 10.846, 7.0], [1.7, 1.252, 7.0], [5.102, 3.754, 7.0]]}, "structure_after_dft": {"cell_A": [[6.802, 5.006, 0.0], [-6.802, 10.012, 0.0], [0.0, 0.0, 32.427]], "symbols": ["Ti", "Ti", "S", "S", "S", "S", "S", "S", "Ti", "Ti", "S", "S", "S", "S", "S", "S", "Ti", "Ti", "S", "S", "S", "S", "S", "S", "Ti", "Ti", "S", "S", "S", "S", "S", "S", "Ti", "Ti", "S", "S", "S", "S", "S", "S", "Ti", "Ti", "S", "S", "S", "S", "S", "S", "Ag", "Ag", "Ag", "Ag", "Ag", "Ag", "Ag", "Ag", "Ag", "Ag", "Ag", "Ag", "Ag", "Ag", "Ag", "Ag", "Ag", "Ag", "Ag", "Ag", "Ag", "Ag", "Ag", "Ag", "Ag", "Ag", "Ag", "Ag", "Ag", "Ag", "Ag", "Ag", "Ag", "Ag", "Ag", "Ag", "Ag", "Ag", "Ag", "Ag", "Ag", "Ag", "Ag", "Ag", "Ag", "Ag", "Ag", "Ag", "Ag", "Ag", "Ag", "Ag", "Ag", "Ag", "Ag", "Ag", "Ag", "Ag", "Ag", "Ag", "Ag", "Ag", "Ag", "Ag", "Ag", "Ag", "Ag", "Ag", "Ag", "Ag", "Ag", "Ag"], "positions_A": [[-3.131, 5.212, 23.845], [-1.428, 7.713, 21.19], [-3.13, 6.692, 19.611], [-1.438, 6.234, 25.351], [-3.157, 8.76, 19.668], [-1.418, 9.19, 25.352], [-3.124, 7.71, 22.946], [-1.426, 5.212, 22.07], [-3.123, 10.211, 23.868], [-1.436, 12.722, 21.231], [-3.155, 11.695, 19.708], [-1.413, 11.226, 25.355], [-3.124, 13.766, 19.744], [-1.43, 14.203, 25.387], [-3.125, 12.717, 22.996], [-1.429, 10.213, 22.071], [0.275, 0.202, 23.889], [1.973, 2.707, 21.245], [0.269, 1.66, 19.744], [1.987, 1.215, 25.378], [0.3, 3.731, 19.707], [1.959, 4.198, 25.377], [0.269, 2.709, 22.995], [1.972, 0.202, 22.103], [0.267, 5.214, 23.867], [1.982, 7.714, 21.204], [0.302, 6.667, 19.666], [1.963, 6.235, 25.374], [0.273, 8.735, 19.611], [1.971, 9.197, 25.341], [0.269, 7.715, 22.945], [1.975, 5.211, 22.102], [0.276, 10.213, 23.845], [1.965, 12.718, 21.204], [0.238, 11.709, 19.649], [1.976, 11.233, 25.342], [0.256, 13.777, 19.725], [1.983, 14.196, 25.374], [0.28, 12.716, 22.971], [1.973, 10.216, 22.054], [3.671, 5.212, 23.888], [5.383, 7.71, 21.23], [3.691, 6.656, 19.724], [5.376, 6.228, 25.387], [3.709, 8.722, 19.647], [5.36, 9.204, 25.354], [3.667, 7.716, 22.971], [5.374, 5.21, 22.117], [0.005, -0.005, 17.141], [3.405, 2.491, 17.08], [0.563, 2.933, 17.08], [-2.272, 3.367, 17.074], [3.963, 5.428, 17.14], [1.126, 5.845, 17.117], [-1.701, 6.255, 17.098], [-4.532, 6.654, 17.087], [1.698, 8.781, 17.087], [-1.133, 9.18, 17.098], [-3.961, 9.59, 17.118], [-0.562, 12.068, 17.073], [-5.668, 8.343, 15.121], [-2.267, 10.846, 15.121], [1.7, 1.252, 15.121], [-1.134, 1.669, 15.121], [5.102, 3.754, 15.121], [2.267, 4.172, 15.121], [-0.567, 4.589, 15.121], [-3.401, 5.006, 15.121], [2.834, 7.092, 15.121], [0.0, 7.509, 15.121], [-2.834, 7.926, 15.121], [0.567, 10.429, 15.121], [-4.535, 6.675, 13.101], [-1.134, 9.178, 13.101], [-3.968, 9.595, 13.101], [0.0, 0.0, 13.101], [-0.567, 12.098, 13.101], [3.401, 2.503, 13.101], [0.567, 2.92, 13.101], [-2.267, 3.337, 13.101], [3.968, 5.423, 13.101], [1.134, 5.84, 13.101], [-1.7, 6.258, 13.101], [1.7, 8.76, 13.101], [-3.401, 5.006, 11.085], [0.0, 7.509, 11.085], [-2.834, 7.926, 11.085], [-5.668, 8.343, 11.085], [0.567, 10.429, 11.085], [-2.267, 10.846, 11.085], [1.7, 1.252, 11.085], [-1.134, 1.669, 11.085], [5.102, 3.754, 11.085], [2.267, 4.172, 11.085], [-0.567, 4.589, 11.085], [2.834, 7.092, 11.085], [-2.267, 3.337, 9.069], [1.134, 5.84, 9.069], [-1.7, 6.258, 9.069], [-4.535, 6.675, 9.069], [1.7, 8.76, 9.069], [-1.134, 9.178, 9.069], [-3.968, 9.595, 9.069], [0.0, 0.0, 9.069], [-0.567, 12.098, 9.069], [3.401, 2.503, 9.069], [0.567, 2.92, 9.069], [3.968, 5.423, 9.069], [-1.134, 1.669, 7.096], [2.267, 4.172, 7.096], [-0.567, 4.589, 7.096], [-3.401, 5.006, 7.096], [2.834, 7.092, 7.096], [0.0, 7.509, 7.096], [-2.834, 7.926, 7.096], [-5.668, 8.343, 7.096], [0.567, 10.429, 7.096], [-2.267, 10.846, 7.096], [1.7, 1.252, 7.096], [5.102, 3.754, 7.096]]}}], "notes_on_the_results": {"notes": ["in the slab's own method the sheet's conduction edge lies at −0.21 eV from the Fermi level, so with 0.1 eV of smearing electrons enter that band and hold the Fermi level there; the electron barrier uses HSE06's edge with its spin–orbit shift, which lies at +0.37 eV from that one"]}, "run_times": ["starting structure from the learned potential PET-MAD, 2 runs (108 to 120 atoms): 83 to 96 s each on 16 vCPUs (AMD EPYC).", "r²SCAN+rVV10 relaxation in our DFT code, 2 runs (108 to 120 atoms): 380 to 1,207 s each on 60 vCPUs (AMD EPYC, Intel Xeon).", "r²SCAN+rVV10 single point in our DFT code, 2 runs (108 to 120 atoms): 223 to 1,065 s each on 60 vCPUs (AMD EPYC, Intel Xeon).", "r²SCAN+rVV10 single points on the whole and its two parts in our DFT code, 2 runs (108 to 120 atoms): 214 to 769 s each on 60 vCPUs (AMD EPYC, Intel Xeon)."]}